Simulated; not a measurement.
{"formula": "Zr6C2N", "space_group": "P-31m", "property": "relaxed structure and formation energy", "method": {"name": "r²SCAN", "program": "dft", "known_error": "On alloys and other crystals with few anions or none in our tests, it missed measured formation enthalpies by 0.05 eV per atom and volumes by 1.5% on average. Its competing phases and elements may have used any of our builds. Put on one zero, their energies agreed within 0.13 meV per atom in nine of ten, but about one magnetic run in fifty ended in another state."}, "notes": ["A learned potential took the relaxation's first steps, and DFT finished it. No distortion of lower symmetry was looked for, except any that an order of spins or orbitals brings, so the crystal may be unstable against one.", "The hull is built from a list of measured and predicted phases of these elements, in the same method. Most of those were relaxed by a learned potential and then loosely by DFT, which in a few left the potential's cell as it was.", "In our tests the cohesive energies of 22 transition metals missed by 0.4 eV per atom on average, and a compound carries its elements' errors in proportion.", "The states at the Fermi level are averaged over about 0.1 eV.", "The formation energy is relative to ω-Zr (lower in r²SCAN than its usual form), graphite and N₂ molecules."], "caution": "Some of these results are doubtful; see the notes after them.", "values": {"formation_energy_eV_per_atom": -0.913, "energy_above_hull_meV_per_atom": 58, "cohesive_energy_eV_per_atom": 6.93, "band_gap_eV": 0.0, "states_at_fermi_level_per_eV_per_atom": 0.68, "unenhanced_sommerfeld_coefficient_mJ_per_K2_per_mol_of_atoms": 1.61, "density_g_per_cm3": 6.33, "volume_Å3_per_atom": 17.06, "magnetic_order": "ferromagnetic", "kind_of_order_is_decided_in_this_method": false, "net_moment_μB_per_formula_unit": 1.46, "dimensions_of_bonding": 3, "is_polar": false, "nearest_neighbours_Å": {"Zr–N": 2.29, "Zr–C": 2.3}, "neighbours": {"Zr": "1 N at 2.29 Å, 2 C at 2.30 Å and 12 Zr at 3.17 to 3.44 Å", "C": "6 Zr at 2.30 Å [CZr₆ octahedron]", "N": "6 Zr at 2.29 Å [NZr₆ octahedron]"}, "lowest_mixture_of_other_formulas": [{"formula": "Zr6C3N", "space_group": "C2/m", "share_of_atoms": 0.741, "formation_energy_eV_per_atom": -1.103, "structure_is_from": "our own calculations"}, {"formula": "Zr4N", "space_group": "Cmce", "share_of_atoms": 0.185, "formation_energy_eV_per_atom": -0.83, "structure_is_from": "Alexandria"}, {"formula": "Zr", "share_of_atoms": 0.074}], "energy_above_that_mixture_meV_per_atom": 58}, "structure": {"cell": {"a": 5.74, "c": 5.381}, "sites": [["Zr", "6k", 0.3314, 0, 0.2358], ["C", "2c", "1/3", "2/3", 0], ["N", "1a", 0, 0, 0]], "relaxed_in": "r²SCAN", "before_relaxation": {"source": "a calculated one from the Alexandria database", "space_group": "P-31m", "cell": {"a": 5.747, "c": 5.398}, "sites": [["Zr", "6k", 0.3316, 0, 0.2368], ["C", "2c", "1/3", "2/3", 0], ["N", "1a", 0, 0, 0]]}}, "notes_on_the_results": {"notes": ["Through its 2 C and 1 N, Zr shares edges with 3 Zr, and corners with 9 Zr (Zr–N/C–Zr 92 to 180°).", "Another structure of this formula, one from Alexandria in space group P4_2/mnm, lies 6 meV per atom below the crystal. That structure has a formation energy of −0.918 eV per atom and 16.8 Å³ per atom, and is listed with 18 atoms in its primitive cell. On its own mesh of k-points, that structure's gap is zero in r²SCAN.", "The magnetic order is undecided, since the lowest states are too close to rank with confidence. DFT often gives a metal weak moments that the real one lacks, so this one's may not be real."]}, "run_times": {"relaxation_and_ground_state": ["The learned potential PET-MAD, first guess at the structure, which DFT may not use (9 atoms): 12 s on 4 vCPUs (AMD EPYC).", "r²SCAN single point, 6 runs (9 atoms): from 7 s (288 k-points, light settings) to 23 s (252 k-points, spin-polarised, light settings) on 4 vCPUs (AMD EPYC), summing to 96 s.", "r²SCAN single point, 5 runs (spin-polarised): from 12 s (18 atoms, 144 k-points, light settings) to 19 s (9 atoms, 9×9×9 k-mesh) on 16 vCPUs (AMD EPYC), summing to 75 s.", "r²SCAN relaxation, 3 runs (9 atoms): from 9 s (7×7×7 k-mesh, 6 steps) to 24 s (9×9×9 k-mesh, spin-polarised, 5 steps) on 16 vCPUs (AMD EPYC), summing to 45 s.", "r²SCAN single point with band energies (9 atoms, 9×9×9 k-mesh, bands at 176 k-points, spin-polarised): 21 s on 16 vCPUs (AMD EPYC).", "Together these used 45 vCPU-minutes."]}}